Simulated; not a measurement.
{"material": "amorphous Zn₄₀Ga₃₆Al₂₄ oxide", "family": "amorphous oxide semiconductors", "design": {"base": "Zn", "second": "Ga", "second_percent": 36, "third": "Al", "third_percent": 24, "fourth": null, "fourth_percent": 0}, "nominal_atomic_percent": {"Al": 10.43, "Ga": 15.65, "O": 56.52, "Zn": 17.39}, "method": "One cell of this glass, which learned potentials quenched from the melt and DFT then relaxed. One cell's values scatter about the glass's. Springs kept the hot anions from pairing. So fast a quench leaves more disorder than a real glass has, and the composition may really crystallise or unmix. VASP then calculated the cells in r²SCAN+rVV10 at one k-point, without spin. A cell counts as relaxed if no force is over 0.15 eV/Å. A learned potential proposes how the ions follow a strain or a field, and directions in which it slides are pinned. That can leave one cell's modulus a fifth too high. The moduli are Voigt's averages, an upper bound. Neighbours are counted within 1.32 times the cation's usual distance to its three nearest anions, and their means are over the cations. The mean bond length averages each kind of bond's median. The formation energy is from the elements' crystals and molecules, whose runs had their own cutoff and k-meshes, with no correction. The electrons' responses are plain r²SCAN's. The spectrum is of independent electrons on a finer mesh, with the empty bands raised by HSE06's shift. Tauc's line is fitted where α is 30,000 to 200,000 per cm, and no gap is given where it ends well below the cells' lowest transitions. The index is at 633 nm, from ε∞ in a finite field, with that spectrum's dispersion.", "check_against_measurements": {"summary": "Against measurements on dense films and bulk glasses of oxides and oxynitrides, this method's mean error, and its root-mean-square error in a change, were: density 1% low and 5% (45 cases); Young's modulus 18% low and 21% (29 cases); index 1% high and 3% (34 cases); dielectric constant κ 3% low and 37% (76 cases); Tauc gap 13% low and 23% (31 cases, and 1 with no value). Over amorphous materials of all sorts, they were 1% high and 2% for 50 bond lengths, and 1% high and 13% for 53 coordination numbers. No formation energy or thermal conductivity was compared.", "properties": {"density": {"bar": "met", "least_change_taken_as_resolved": "12%"}, "Young's modulus": {"bar": "missed, with an error in a change of 21% (23% among films), against a bar of 11% and 64% for predicting no change", "least_change_taken_as_resolved": "26%"}, "refractive index": {"bar": "missed, with an error in a change of 4.1% among films, against a bar of 3.5% and 19% for predicting no change", "least_change_taken_as_resolved": "7%"}, "dielectric constant κ": {"bar": "missed, with an error in a change of 37% (45% among films), against a bar of 15% and 90% for predicting no change", "least_change_taken_as_resolved": "57%"}, "mean bond length": {"bar": "missed, with an error in a change of 2.7% among films, against a bar of 2% and 22% for predicting no change", "least_change_taken_as_resolved": "4%"}, "mean coordination number": {"bar": "missed, with an error in a change of 13% (15% among films), against a bar of 10% and 69% for predicting no change", "least_change_taken_as_resolved": "17%"}}}, "atoms_in_the_cell": {"Al": 10, "Ga": 16, "O": 56, "Zn": 17}, "density_g_per_cm3": 4.808, "youngs_modulus_gpa": 108.519, "mean_coordination": 4.256, "mean_bond_length_angstrom": 1.898, "formation_energy_ev_per_atom": -2.157, "static_dielectric_constant": 11.262, "refractive_index": 1.855, "bulk_modulus_gpa": 87.334, "shear_modulus_gpa": 41.967, "electronic_dielectric_constant": 3.344, "hse06_gap_between_levels_at_gamma_ev": 3.437, "failures": [], "structure_from_the_learned_potential": {"cubic_cell_side_angstrom": 10.584, "positions_angstrom": {"Al": [[8.139, 6.869, 2.857], [10.4, 0.786, 3.21], [5.619, 1.068, 1.227], [7.121, 2.556, 3.825], [6.111, 8.808, 1.79], [3.477, 6.916, 0.85], [10.476, 4.834, 7.646], [2.432, 3.133, 7.646], [4.954, 1.393, 8.659], [8.797, 0.04, 5.546]], "Ga": [[6.012, 9.821, 6.969], [8.643, 7.711, 0.036], [7.567, 5.206, 8.189], [3.862, 0.544, 3.163], [1.834, 9.105, 2.4], [8.57, 0.225, 0.669], [1.121, 7.812, 7.265], [9.651, 4.73, 4.414], [5.043, 6.293, 3.235], [10.445, 2.288, 9.677], [7.311, 2.791, 9.849], [6.45, 5.47, 0.779], [1.931, 3.318, 3.857], [5.585, 6.773, 6.446], [3.726, 8.696, 5.086], [0.135, 2.291, 6.155]], "O": [[5.362, 8.24, 7.595], [9.283, 1.27, 6.675], [7.628, 4.021, 0.572], [0.119, 3.426, 0.481], [4.638, 10.189, 5.741], [4.566, 7.738, 2.089], [0.518, 3.207, 8.156], [5.976, 2.376, 2.433], [7.36, 3.393, 8.144], [5.113, 7.466, 4.784], [2.896, 9.684, 3.798], [9.136, 1.286, 2.062], [7.428, 8.473, 2.963], [1.767, 1.486, 6.85], [1.178, 5.988, 7.451], [3.862, 0.832, 1.327], [7.628, 0.985, 4.547], [2.503, 3.166, 2.005], [0.501, 2.066, 4.294], [8.534, 3.597, 3.474], [8.731, 1.554, 9.904], [1.562, 8.963, 8.612], [1.99, 6.019, 0.947], [7.586, 9.376, 6.038], [5.675, 1.97, 10.192], [9.912, 10.095, 4.32], [9.128, 6.499, 4.25], [4.622, 5.293, 1.156], [4.421, 5.446, 6.921], [6.366, 0.799, 7.772], [10.177, 8.354, 6.461], [9.277, 5.538, 8.632], [6.768, 10.309, 0.766], [9.572, 9.304, 0.378], [5.473, 10.249, 2.84], [0.913, 7.778, 3.149], [1.082, 0.903, 9.95], [6.366, 3.143, 5.302], [9.225, 6.629, 1.433], [6.752, 5.779, 2.7], [9.931, 4.066, 6.108], [2.851, 3.981, 9.182], [0.716, 4.759, 3.562], [7.995, 8.037, 8.952], [1.089, 0.206, 2.144], [6.773, 7.52, 0.619], [6.187, 5.548, 9.398], [2.509, 7.707, 5.987], [3.836, 0.063, 8.846], [4.103, 4.87, 3.933], [3.454, 1.998, 4.205], [2.426, 8.675, 0.707], [4.133, 2.435, 7.464], [2.334, 3.832, 5.908], [4.077, 7.154, 9.772], [7.306, 6.249, 6.678]], "Zn": [[0.804, 9.46, 10.419], [8.502, 7.778, 7.13], [6.082, 7.596, 9.318], [4.394, 3.654, 2.317], [7.366, 2.167, 6.666], [4.673, 3.897, 5.62], [3.57, 1.23, 5.968], [2.594, 5.744, 6.024], [10.314, 8.137, 4.553], [6.781, 9.835, 4.181], [3.46, 8.88, 9.381], [1.927, 4.241, 0.327], [2.068, 1.505, 1.005], [9.173, 3.359, 1.659], [4.235, 5.281, 8.954], [0.534, 6.177, 2.146], [1.946, 0.276, 8.289]]}}, "structure_relaxed_by_dft": {"cubic_cell_side_angstrom": 10.542, "positions_angstrom": {"Al": [[8.097, 6.838, 2.858], [10.343, 0.795, 3.195], [5.594, 1.055, 1.213], [7.108, 2.545, 3.804], [6.079, 8.771, 1.778], [3.432, 6.923, 0.845], [10.432, 4.825, 7.641], [2.423, 3.12, 7.609], [4.937, 1.411, 8.615], [8.795, 0.022, 5.559]], "Ga": [[6.002, 9.786, 6.966], [8.611, 7.635, 0.014], [7.542, 5.19, 8.161], [3.858, 0.57, 3.149], [1.826, 9.081, 2.394], [8.528, 0.192, 0.66], [1.127, 7.773, 7.234], [9.608, 4.728, 4.414], [4.987, 6.251, 3.206], [10.395, 2.258, 9.621], [7.289, 2.771, 9.806], [6.42, 5.438, 0.788], [1.936, 3.326, 3.853], [5.554, 6.741, 6.413], [3.721, 8.672, 5.052], [0.147, 2.301, 6.133]], "O": [[5.311, 8.207, 7.57], [9.278, 1.252, 6.688], [7.613, 4.009, 0.566], [0.122, 3.391, 0.477], [4.654, 10.157, 5.704], [4.534, 7.733, 2.077], [0.523, 3.198, 8.122], [5.961, 2.358, 2.422], [7.377, 3.376, 8.101], [5.102, 7.438, 4.746], [2.875, 9.683, 3.792], [9.057, 1.27, 2.062], [7.403, 8.448, 2.943], [1.775, 1.469, 6.818], [1.191, 5.953, 7.43], [3.836, 0.832, 1.306], [7.623, 0.993, 4.569], [2.488, 3.154, 1.996], [0.495, 2.068, 4.266], [8.51, 3.591, 3.458], [8.69, 1.514, 9.85], [1.568, 8.917, 8.587], [1.959, 6.008, 0.922], [7.563, 9.332, 6.019], [5.642, 1.976, 10.155], [9.885, 10.057, 4.305], [9.083, 6.499, 4.258], [4.588, 5.286, 1.201], [4.383, 5.416, 6.891], [6.358, 0.816, 7.752], [10.142, 8.356, 6.446], [9.248, 5.561, 8.638], [6.714, 10.24, 0.721], [9.537, 9.227, 0.381], [5.466, 10.226, 2.817], [0.943, 7.73, 3.149], [1.078, 0.883, 9.899], [6.356, 3.154, 5.268], [9.179, 6.562, 1.437], [6.716, 5.745, 2.716], [9.854, 4.067, 6.113], [2.848, 3.923, 9.16], [0.721, 4.765, 3.572], [7.94, 8.012, 8.9], [1.053, 0.206, 2.111], [6.743, 7.466, 0.621], [6.15, 5.512, 9.365], [2.496, 7.678, 5.941], [3.835, 0.069, 8.788], [4.019, 4.853, 3.947], [3.469, 2.027, 4.198], [2.435, 8.645, 0.701], [4.131, 2.449, 7.408], [2.268, 3.807, 5.888], [4.056, 7.112, 9.733], [7.278, 6.209, 6.634]], "Zn": [[0.803, 9.418, 10.382], [8.473, 7.735, 7.085], [6.039, 7.566, 9.288], [4.375, 3.616, 2.316], [7.369, 2.162, 6.618], [4.66, 3.865, 5.61], [3.57, 1.213, 5.94], [2.578, 5.717, 5.936], [10.288, 8.11, 4.535], [6.77, 9.807, 4.164], [3.465, 8.848, 9.329], [1.919, 4.224, 0.327], [2.045, 1.511, 0.989], [9.147, 3.355, 1.652], [4.199, 5.25, 8.912], [0.516, 6.142, 2.137], [1.933, 0.258, 8.24]]}}, "run_times": ["melt and quench on the learned potential PET-MAD-S 1.6 (with VASP's single points, to correct its pressure), 6 runs (99 to 101 atoms): 2,902 to 4,891 s each on 16 vCPUs (AMD EPYC, Intel Xeon).", "r²SCAN+rVV10 relaxation in VASP, 6 runs (99 to 101 atoms): 536 to 1,684 s each on 16 vCPUs (AMD EPYC, Intel Xeon).", "r²SCAN response to a field in VASP, 4 runs (99 to 101 atoms): 1,951 to 2,437 s each on 16 vCPUs (AMD EPYC).", "r²SCAN+rVV10 force constants in VASP, 4 runs (99 to 101 atoms): 1,089 to 1,600 s each on 16 vCPUs (AMD EPYC, Intel Xeon).", "r²SCAN+rVV10 elastic constants in VASP, 6 runs (99 to 101 atoms): 1,685 to 3,223 s each on 16 vCPUs (AMD EPYC, Intel Xeon).", "HSE06 levels in VASP, 4 runs (99 to 101 atoms): 238 to 378 s each on 16 vCPUs (AMD EPYC).", "r²SCAN optical spectrum in VASP, 4 runs (99 to 101 atoms): 1,445 to 2,425 s each on 16 vCPUs (AMD EPYC)."]}